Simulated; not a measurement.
{"formula": "YIn3S6", "space_group": "P2_1/m", "property": "point defect", "of": {"defect": "In vacancy", "site": ["In", "2e", 0.5962, 0.25, 0.1692]}, "method": {"name": "HSE06 supercell at one k-point, with the atoms held where r²SCAN left them after a search in PBEsol, and corrected for its size", "program": "VASP 6.6.1, with our DFT code for the band gap and the permittivities, and pydefect 0.10.1 for the correction"}, "notes": ["VASP then ran HSE06 on six of the defect's structures and on the perfect cell, with the atoms held. Those are the states that were stable in r²SCAN or might become so, and the hybrid hasn't tested any other charge. The valence-band top is the perfect cell's highest level, moved by r²SCAN's step from its k-point to the true top, and the gap of 2.0 eV is HSE06's by our DFT code.", "At a charge of −1 or above, the vacancy's holes can bond the anions around it in many ways. So further starting structures brought those anions together, or moved one towards the empty site. The most promising new structures, if any, were also relaxed in r²SCAN, and count where it finds them clearly lower. A still lower one isn't ruled out.", "Only the nearest neighbours are listed, so longer bonds may be left out.", "The remaining notes are on the crystal's structure and ground state.", "The gap in r²SCAN is typically 20 to 30% too narrow, by our tests."], "caution": "Some of these results are doubtful; see the notes after them.", "values": {"host_band_gap_eV": 1.98, "stable_charges": [1, -3], "further_charges_may_be_stable": true, "transition_levels": [{"charges": "+1/-3", "above_valence_band_eV": 1.06, "below_conduction_band_eV": 0.91}]}, "structure": {"cell": {"a": 10.85, "b": 3.852, "c": 11.221, "beta": 111.95}, "sites": [["Y", "2e", 0.2019, 0.25, 0.051], ["In", "2e", 0.334, 0.25, 0.4387], ["In", "2e", 0.5962, 0.25, 0.1692], ["In", "2e", 0.9824, 0.25, 0.7048], ["S", "2e", 0.1049, 0.25, 0.4515], ["S", "2e", 0.2396, 0.25, 0.7976], ["S", "2e", 0.5616, 0.25, 0.3961], ["S", "2e", 0.5895, 0.25, 0.9283], ["S", "2e", 0.7606, 0.25, 0.7449], ["S", "2e", 0.9631, 0.25, 0.101]], "relaxed_in": "r²SCAN", "starting_structure": "a calculated one from the Alexandria database"}, "ground_state": {"method": "r²SCAN", "program": "our DFT code", "energy_above_hull_meV_per_atom": 34, "magnetic_order": "none"}, "notes_on_the_results": {"notes": ["Charges from +1 to −3 were calculated, in a supercell of 60 atoms whose images lie 10.8 Å apart. There, at one mean-value k-point, away from Γ, VASP relaxed 34 defect structures with PBEsol, and then, with r²SCAN, the best at each charge that the defect held. A relaxation stops, often at its first step in the second functional, once it is predicted to gain under 4 meV more in the first or 8 meV in the second, and that gain is counted. One that runs out of steps may have up to 50 meV left. The size correction (after Kumagai and Oba) uses a static permittivity of 17 to 22 by axis. Of three sites it is on the one that is lowest at a charge of −3, by 0.38 and 1.12 eV in PBEsol. Its other charges were started only there, and on another site its levels may differ.", "As the Fermi level rises through the gap, the defect's charge goes from +1 to −3. (+1/−3) lies 1.06 eV above the valence-band top and 0.91 eV below the conduction-band bottom. It takes more than one electron at once (negative U), and there the charge 0 lies 0.73 eV higher, −1 lies 0.03 eV higher and −2 lies 0.28 eV higher.", "Counting from the valence-band top, the study from r²SCAN's energies, in the same gap, has (+1/−3) at 1.00 eV.", "At a charge of −3, its 6 nearest S (at first 2.55 to 2.71 Å away) move about 0.05 Å outwards. At a charge of +1, one S atom nearby moves 2.2 Å, into the empty site, and then has 2 S at 2.05 to 2.09 Å.", "The study in r²SCAN has these doubts, which the hybrid hasn't tested. With the Fermi level at the valence-band top, Y on In's site and a distant vacancy of Y together cost 0.7 eV less, so there this vacancy may turn into such a pair. With the Fermi level at the valence-band top, S on In's site and a distant vacancy of S together cost 1.6 eV less, so there this vacancy may turn into such a pair."], "on_the_method": {"known_error": "This sort of defect wasn't checked systematically, but donors' levels deeper than 0.1 eV were 0.3 eV from measured ones on average, and anion vacancies' 0.5 eV."}}, "run_times": {"this_property": ["Our DFT code, r²SCAN single point (20 atoms, 24 k-points): 14 s on 4 vCPUs (Intel Xeon 6975P-C).", "Our DFT code, HSE06 single point with band energies (20 atoms, 30 k-points, bands at 3 k-points): 3.9 min on 16 vCPUs (AMD EPYC).", "Our DFT code, r²SCAN single point with band energies (20 atoms, 48 k-points, bands at 4 k-points): 21 s on 4 vCPUs (Intel Xeon).", "Our DFT code, r²SCAN DFPT Γ-point phonons, permittivity and Born charges with their ground state (20 atoms, 40 k-points, further k-points of its own for the field's response): 5.2 min on 4 vCPUs (AMD EPYC).", "pydefect, finite-size charge corrections, 49 runs: 2 to 5 s each on 4 vCPUs, summing to 2.0 min.", "Its runs, timed or not, include those on the perfect crystal, and the semilocal search for the defect's structures."]}}